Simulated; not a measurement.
{"formula": "Rb4Ba2SnSb4", "space_group": "Cc", "property": "Mössbauer parameters", "of": {"nucleus": "121Sb"}, "method": {"name": "r²SCAN+rVV10", "program": "dft", "known_error": "In our tests its isomer shifts missed 16 measured ones by 0.5 mm/s on average, and its quadrupole couplings missed 83 measured ones of various elements, three of them Sb's, by 10% in the median."}, "notes": ["The parameters are for atoms at rest. Velocities are for the γ ray of 37.13 keV. The coupling is eQVzz, for the ground level's tabulated quadrupole moment Q of −543 mb (Stone, IAEA, INDC(NDS)-0833, 2021). A site's number counts its element's sites in the structure's order.", "The isomer shift is against InSb, from the density at the nucleus by a straight line that is fitted to the measured shifts of 16 sites. In our tests that line put InSb itself at +0.47 mm/s, and not at zero. How well it ranks similar crystals hasn't been tested.", "Spin–orbit coupling is left out, which can move the gradients at and beside Sn and Sb. In our tests it moved some heavy elements' by next to nothing, and Bi's in Bi₂Se₃ by over half.", "The remaining notes are on the crystal's structure and ground state.", "Without spin–orbit coupling, a narrow gap in r²SCAN+rVV10 of a compound of Sb, Te, Hg or Tl can be too wide as well as too narrow.", "With spin–orbit coupling a gap in r²SCAN+rVV10 is usually too narrow, so it needn't be nearer the real one than the gap without."], "structure": {"cell": {"a": 11.487, "b": 19.724, "c": 8.353, "beta": 93.24}, "sites": [["Rb", "4a", 0, 0.0725, 0], ["Rb", "4a", 0.0188, 0.2612, 0.8357], ["Rb", "4a", 0.084, 0.4264, 0.5643], ["Rb", "4a", 0.2939, 0.3508, 0.0381], ["Ba", "4a", 0.0841, 0.2372, 0.331], ["Ba", "4a", 0.2995, 0.0195, 0.3416], ["Sn", "4a", 0.2956, 0.1651, 0.7186], ["Sb", "4a", 0.0957, 0.0947, 0.5852], ["Sb", "4a", 0.2896, 0.1584, 0.0616], ["Sb", "4a", 0.3016, 0.3008, 0.6128], ["Sb", "4a", 0.5012, 0.096, 0.6329]], "relaxed_in": "r²SCAN+rVV10", "starting_structure": "a guess, made by putting other elements into another crystal's structure, and relaxing or resizing it with learned potentials"}, "values": {"sites": {"Sb1": {"isomer_shift_mm_per_s": 0.52, "quadrupole_coupling_mm_per_s": -14.89, "Vzz_1e21_V_per_m2": 34.0, "asymmetry": 0.05, "Vzz_axis": "towards a neighbouring Sn"}, "Sb2": {"isomer_shift_mm_per_s": 0.53, "quadrupole_coupling_mm_per_s": -13.3, "Vzz_1e21_V_per_m2": 30.3, "asymmetry": 0.09, "Vzz_axis": "along c (towards a neighbouring Sn)"}, "Sb3": {"isomer_shift_mm_per_s": 0.52, "quadrupole_coupling_mm_per_s": -15.77, "Vzz_1e21_V_per_m2": 36.0, "asymmetry": 0.12, "Vzz_axis": "towards a neighbouring Sn"}, "Sb4": {"isomer_shift_mm_per_s": 0.53, "quadrupole_coupling_mm_per_s": -14.58, "Vzz_1e21_V_per_m2": 33.3, "asymmetry": 0.04, "Vzz_axis": "towards a neighbouring Sn"}}, "mean_isomer_shift_mm_per_s": 0.53}, "ground_state": {"method": "r²SCAN+rVV10", "program": "dft", "energy_above_hull_meV_per_atom": 0, "magnetic_order": "none"}, "notes_on_the_results": {"notes": ["By Löwdin's projections, Sb1's valence shell holds 1.65 s and 4.15 p electrons, of which the p orbital along the axis of Vzz holds 1.10 electrons, and the two across it 1.52 each on average; Sb3's valence shell holds 1.67 s and 4.24 p electrons, of which the p orbital along the axis of Vzz holds 1.09 electrons, and the two across it 1.58 each on average; Sb4's valence shell holds 1.66 s and 4.18 p electrons, of which the p orbital along the axis of Vzz holds 1.10 electrons, and the two across it 1.54 each on average. These counts move charge from anions to cations, so they compare only between sites with like neighbours, and to about 0.03 electron. In our tests such counts followed large changes of a gradient, but not always those of about 10%. In a few test crystals an s electron was worth about −19 mm/s of shift, and a p electron +1."]}, "run_times": {"this_property": ["r²SCAN+rVV10 single point with electric field gradients (22 atoms, 48 k-points): 66 s on 16 vCPUs (Intel Xeon).", "r²SCAN+rVV10 single point (22 atoms, 48 k-points): 74 s on 16 vCPUs (Intel Xeon).", "Together these used 37 vCPU-minutes."]}}